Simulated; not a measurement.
{"formula": "Sr4Bi2S", "space_group": "Cmce", "property": "Seebeck coefficient against doping and temperature", "of": {"carriers": "holes"}, "method": {"name": "Boltzmann equation at a constant relaxation time, on HSE06's bands with spin–orbit coupling, as our own script fitted them to its levels and r²SCAN's", "program": "The DFT code and BoltzTraP2 26.3.1", "known_error": "In our tests on 16 doped crystals with gaps under 1 eV in r²SCAN, it missed 66 measured coefficients by 20 μV/K in the median, and nine in ten by under 70. Our checks add no k-points between the lines that a note describes, so a value can occasionally be off by several times what they show, above all where many bands cross near an edge, as in a supercell."}, "notes": ["Each mass is that of one parabolic band with as many holes and the same conductivity or Seebeck coefficient. Those are of the holes alone, and count the undoped crystal's own among them.", "The values without an axis are for grains of all orientations side by side.", "While one sign of carrier conducts, the coefficient depends on how the relaxation time changes with energy, and not on its length. The second set of values has scattering in proportion to the density of states, which in doped crystals missed measurements by more, nearly always falling short, and sometimes had the wrong sign.", "Doping only moves the Fermi level in the static crystal's bands, which is crude at 10²¹ per cm³. Phonon drag and polarons are left out, and whether the crystal can be so doped or so heated isn't calculated.", "The remaining notes are on the crystal's structure and ground state.", "The ground state's two gaps alone don't show whether spin–orbit coupling has inverted the bands.", "Without spin–orbit coupling, the gap in r²SCAN+rVV10 of a compound of Pb, Bi or Po can be far wider than the real one, as it is in PbTe and Bi₂Te₃.", "With spin–orbit coupling a gap in r²SCAN+rVV10 is usually too narrow, unless the bands are inverted, so it needn't be nearer the real one than the gap without."], "caution": "Some of these results are doubtful; see the notes after them.", "structure": {"cell": {"a": 7.555, "b": 16.947, "c": 8.195}, "sites": [["Sr", "8e", 0.25, 0.0196, 0.25], ["Sr", "8f", 0, 0.1776, 0.9238], ["Bi", "8f", 0, 0.1327, 0.5249], ["S", "4a", 0, 0, 0]], "relaxed_in": "r²SCAN+rVV10", "starting_structure": "a calculated one from the Alexandria database"}, "values": {"net_doping_per_cm3": [1e+18, 1e+19, 1e+20, 1e+21], "seebeck_coefficient_microvolt_per_K": {"300 K": [342, 171, 80, 34], "600 K": [487, 300, 156, 57], "900 K": [208, 381, 214, 78]}, "seebeck_coefficient_with_scattering_by_density_of_states_microvolt_per_K": {"300 K": [255, 84, 8, -26], "600 K": [363, 184, 44, -23], "900 K": [-290, 218, 93, -11]}, "seebeck_coefficient_by_axis_microvolt_per_K": {"a": {"300 K": [333, 163, 84, 38], "600 K": [486, 300, 163, 59], "900 K": [255, 387, 220, 78]}, "b": {"300 K": [337, 163, 70, 22], "600 K": [471, 282, 137, 44], "900 K": [256, 361, 193, 65]}, "c": {"300 K": [381, 207, 93, 40], "600 K": [523, 335, 176, 67], "900 K": [93, 406, 236, 91]}}, "conductivity_over_relaxation_time_1e18_per_ohm_m_s": {"300 K": [0.079, 0.66, 3.9, 22], "600 K": [0.048, 0.46, 3.5, 19], "900 K": [0.054, 0.33, 2.8, 16]}, "conductivity_over_relaxation_time_by_axis_1e18_per_ohm_m_s": {"a": {"300 K": [0.084, 0.68, 3.8, 25], "600 K": [0.049, 0.46, 3.5, 22], "900 K": [0.053, 0.34, 2.9, 18]}, "b": {"300 K": [0.12, 0.96, 4.9, 20], "600 K": [0.065, 0.61, 4.2, 18], "900 K": [0.062, 0.4, 3.3, 15]}, "c": {"300 K": [0.036, 0.35, 2.9, 21], "600 K": [0.03, 0.29, 2.6, 18], "900 K": [0.048, 0.24, 2.2, 15]}}, "undoped_seebeck_coefficient_microvolt_per_K": {"300 K": -576, "600 K": -363, "900 K": -271}, "undoped_seebeck_coefficient_with_scattering_by_density_of_states_microvolt_per_K": {"300 K": -982, "600 K": -529, "900 K": -357}, "undoped_seebeck_coefficient_by_axis_microvolt_per_K": {"a": {"300 K": -507, "600 K": -328, "900 K": -234}, "b": {"300 K": -347, "600 K": -275, "900 K": -226}, "c": {"300 K": -897, "600 K": -477, "900 K": -341}}, "undoped_conductivity_over_relaxation_time_1e18_per_ohm_m_s": {"300 K": 3.6e-06, "600 K": 0.0046, "900 K": 0.067}, "undoped_conductivity_over_relaxation_time_by_axis_1e18_per_ohm_m_s": {"a": {"300 K": 3.5e-06, "600 K": 0.0042, "900 K": 0.06}, "b": {"300 K": 3.9e-06, "600 K": 0.0047, "900 K": 0.066}, "c": {"300 K": 3.5e-06, "600 K": 0.0049, "900 K": 0.074}}, "undoped_carriers_of_each_sign_per_cm3": {"300 K": 11000000000000.0, "600 K": 1.8e+16, "900 K": 3.4e+17}, "fermi_level_below_the_valence_band_top_eV": {"300 K": [-0.04, 0.03, 0.15, 0.38], "600 K": [-0.16, -0.03, 0.12, 0.35], "900 K": [-0.31, -0.14, 0.06, 0.32]}, "conductivity_mass_in_electron_masses": {"300 K": [0.36, 0.42, 0.73, 1.3], "600 K": [0.59, 0.62, 0.81, 1.5], "900 K": [0.85, 0.87, 1.0, 1.8]}, "seebeck_mass_in_electron_masses": {"300 K": [0.31, 0.34, 0.6, 1.1], "600 K": [0.48, 0.51, 0.69, 0.96], "900 K": [0.67, 0.68, 0.78, 0.9]}, "highest_power_factor_over_relaxation_time_1e10_W_per_m_K2_s": {"300 K": 3.3, "600 K": 9.9, "900 K": 15}, "doping_at_that_power_factor_per_cm3": {"300 K": 3e+20, "600 K": 3e+20, "900 K": 3e+20}, "seebeck_coefficient_at_that_power_factor_microvolt_per_K": {"300 K": 58, "600 K": 107, "900 K": 146}, "with_a_coefficient_of_at_least_100_microvolt_per_K": {"highest_power_factor_over_relaxation_time_1e10_W_per_m_K2_s": {"300 K": 2.2}, "doping_at_that_power_factor_per_cm3": {"300 K": 4e+19}, "seebeck_coefficient_at_that_power_factor_microvolt_per_K": {"300 K": 100}}, "gap_of_these_bands_eV": 0.62}, "ground_state": {"method": "r²SCAN+rVV10", "program": "dft", "energy_above_hull_meV_per_atom": 58, "magnetic_order": "none"}, "notes_on_the_results": {"notes": ["The bands are r²SCAN's, corrected by a fit to HSE06's own levels at 34 k-points. Near the edges the fit misses a point that is left out of it by about 5 meV, on average.", "The bands have a gap of 0.62 eV, against a gap of 0.64 eV in r²SCAN with spin–orbit coupling. HSE06 was made self-consistent on a thin k-mesh, which can widen a narrow gap by about 0.05 eV.", "Within 0.3 eV of their top, the valence bands have maxima at Γ (one valley) and at Γ (one valley, 0.19 eV lower).", "The sums count the calculated bands' states within 1.2 eV of the band edges, with BoltzTraP2's limit on the Fermi function's argument (fd._FD_XMAX) set to 60. For the second set, our script finds the mean squared velocity at each energy in bins of 0.005 meV, on up to eight randomly shifted k-meshes.", "BoltzTraP2 interpolated the bands from 201 k-points that symmetry leaves distinct, and misses further points near the edges by about 2 meV. The crystal's lattice planes lie up to 8.5 Å apart, so each k-point near a band edge was put on a line of 12 across the zone, at right angles to those planes. As a check, the sums were repeated with lines of half as many, and with a Fourier series that is smoother from one line to the next, each time with other random shifts. That changes the given tables of Seebeck coefficients and conductivities by 5% or less, with a coefficient's size taken as at least 86 μV/K and at most 500.", "The undoped crystal's own electrons and holes change the coefficient by 10 μV/K or more up to 10¹⁸ per cm³ at 900 K, and the second set's often at heavier doping and lower temperature too. Those values hang on the gap, and on giving electrons and holes the same relaxation time.", "The undoped values hang on the gap, and the coefficient above all on the assumption that electrons and holes have the same relaxation time. At 300 and 600 K they hold only for a perfect crystal, since a real one's defects can outnumber so few carriers.", "The highest power factor is sought among the dopings of 10¹⁷ to 10²¹ per cm³ that give the coefficient the carriers' own sign, and leave the Fermi level within 0.5 eV of the gap. At 300 K its coefficient is under 100 μV/K in size, so the carriers' own conduction of heat would leave a poor thermoelectric."]}, "run_times": {"this_property": ["r²SCAN single point, 2 runs (14 atoms): 13 s (3×3×3 k-mesh) and 24 s (90 k-points) on 4 vCPUs (AMD EPYC).", "r²SCAN single point with band energies (14 atoms, 3×3×3 k-mesh, bands at 53 k-points): 8 s on 16 vCPUs (AMD EPYC).", "r²SCAN single point with band energies, 3 runs (14 atoms, 3×3×3 k-mesh): from 14 s (bands at 6 k-points) to 18 s (bands at 9 k-points) on 4 vCPUs (AMD EPYC), summing to 48 s.", "r²SCAN+SOC single point with band energies, 5 runs (14 atoms, 3×3×3 k-mesh): from 13 s (bands at 4 k-points) to 59 s (bands at 41 k-points) on 16 vCPUs (Intel Xeon), summing to 2.8 min.", "Gaussian-process model of a hybrid's correction to the bands, 3 runs: 1 s each on 4 vCPUs (AMD EPYC), summing to 3 s.", "HSE06+SOC single point with band energies, 2 runs (14 atoms, 6 k-points, light settings): 2.0 min (bands at 12 k-points) and 4.7 min (bands at 18 k-points) on 32 vCPUs (Intel Xeon).", "r²SCAN+SOC single point with band energies, 2 runs (14 atoms, 3×3×3 k-mesh): 1.7 min (bands at 76 k-points) and 6.8 min (bands at 77 k-points) on 16 vCPUs (Intel Xeon).", "BoltzTraP2, band interpolation and Boltzmann transport, 3 runs (14 atoms, 11 bands): from 13 s to 16 s (both of those: 201 irreducible k-points) on 4 vCPUs (AMD EPYC), summing to 44 s.", "BoltzTraP2, band interpolation and search for valleys (14 atoms, 11 bands, 54 irreducible k-points): 5 s on 4 vCPUs (AMD EPYC).", "Together these used 6.8 vCPU-hours."]}}